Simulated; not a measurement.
{"what": "One He atom of 25 eV hits bare W(100), along the normal, as an ion from a plasma would", "aimed_at": "point 16 of an evenly scattered sequence", "series": "Other records change one of the energy, the projectile, the angle, the aim and the surface.", "method": "Born–Oppenheimer dynamics on r²SCAN forces from plane-wave PAW DFT in VASP, at a cutoff of 400 eV, with the PAW files W_sv_GW and He_GW, one k-point off Γ, Gaussian smearing of 0.2 eV and no dipole correction. Our script moved the atoms by velocity Verlet, with a varying time step. The slab was relaxed in r²SCAN, to forces of 0.04 eV/Å, and starts at rest, with no thermal or zero-point motion. The He arrives as a neutral atom with 25 eV far from the surface, and stands for an ion that has been neutralised on its way in. The atoms at the slab's back are on weak springs, with friction and a mass of at least 16 daltons, so that they take up the shock as a deep solid would. Atoms over 3.6 Å to the side of the first contact have a weaker friction, which takes up what would have spread sideways, unless the projectile has touched them or they're off their sites. Spin-polarised states are tried as atoms come loose, but only for H and for those with two or more unpaired electrons when free, and not always for fast ones, which can be taken out from 1 Å beyond a bond's length. If a trial's state is lower, and the atom or group that gains the moment is loose, that gets the difference back as motion, having been pulled back by too high a state. Otherwise the difference is lost. Whatever comes clear of the slab is taken out of the cell, and its energy is corrected for the rest of its way by calculating it and the slab apart. The run ends 60 fs after the last atom had 1 eV or was on its way out, or at a limit of time or steps. It goes on for up to 510 fs after the hardest collision while a halogen, or a projectile heavier than He, is driven in and most of the energy is potential, since it may then rebound. If a bond has changed, an atom other than H is over 2 Å from its place, or the slab has gained or lost an atom, it's then relaxed with its back held, which is a sudden quench.", "surface": "The slab was cut from the bulk crystal, with 7 atomic layers. The lowest 2 are held at the bulk's places. The cell is narrower than the usual one, in which the electrons converged too slowly. That should matter little, since He of this energy hardly moves W. For this impact it was thickened by 1.6 Å of its crystal. The cell is W₆₄, over 80 Å², and 11.1 Å thick. Here only 8 atoms count as its back, and the rest are free. In r²SCAN its top layer relaxed into the c(2×2) zigzag, with its atoms 0.28 Å to either side of their ideal places.", "known_errors": "This is one trajectory, and no yield or mean. The first collision changes smoothly with the aim and the energy, but what leaves and what damage stays can change wholly with a shift of a few tenths of an Å, as a real surface's vibrations would bring. The surface is undamaged, where one under a plasma is soon disordered. The electrons stay in their ground state, so an ion's neutralisation energy and any heating of the electrons are left out. Along the part of its path that lies no more than 1 Å outside the slab, Lindhard and Scharff's formula puts the projectile's loss to them at 0.1 eV (under 1% of its energy), which is only a rough guide for so slow an atom. The usual cells' sizes and frictions were tested with the learned potential NEP89 and a ZBL repulsion, on 780 impacts of Ar at 25 to 75 eV on 13 surfaces, against cells of about 800 to 1,500 atoms, which for the amorphous ones were wider but no deeper. The projectile's fate was the same in 97%, and the energy that it kept differed by a mean 0.4% of the impact's. Where either cell lost an atom off its top, both lost as many in about 70%. The counts of broken bonds differed by 28% of their mean. In r²SCAN this method passed our check against measured scattering and trapping of noble gases on Pt and W, which doesn't test damage or sputtering. For Xe of 4 to 14 eV on Pt(111), the 89 of 96 trajectories that left at the measured angles lost a mean 47% of their energy, against 53% measured at 800 K (Rettner, Barker and Bethune, Phys. Rev. Lett. 67, 2183 (1991), read off a later replot). Their mean error was 11% of the loss, and 34% of its larger changes, of which 94% had the right sign. That met the mark that we had set beforehand. Of He atoms of 8, 15 and 25 eV on W(100), in a narrower cell of 64 atoms with the c(2×2) reconstruction, 0 of 32, 4 of 32, 9 of 32 weren't reflected, which a thin slab and a short run overstate, against 1%, 6%, 20% measured (van Gorkum and Kornelsen, Radiat. Eff. 52, 25 (1980)). That met the mark that we had set beforehand.", "depths": "Depths count down from the host's top, which is the highest atom of its own elements in the slab at rest, outside any loose molecule, and are negative above that. Bonds are judged by distance.", "first_atoms_near_the_line_of_flight_in_r²SCAN": [{"atom": "W", "depth_Å": 0.0, "off_the_line_by_Å": 0.42, "bonded_to": "9 W", "its_shortest_bond_Å": 2.49, "Bader_charge_e": -0.11}, {"atom": "W", "depth_Å": 1.5, "off_the_line_by_Å": 1.76, "bonded_to": "13 W", "its_shortest_bond_Å": 2.49, "Bader_charge_e": 0.07}, {"atom": "W", "depth_Å": 1.5, "off_the_line_by_Å": 1.98, "bonded_to": "13 W", "its_shortest_bond_Å": 2.49, "Bader_charge_e": 0.07}, {"atom": "W", "depth_Å": 3.1, "off_the_line_by_Å": 0.63, "bonded_to": "14 W", "its_shortest_bond_Å": 2.72, "Bader_charge_e": 0.02}], "outcome_in_r²SCAN": "The He is reflected, and keeps 23.54 eV (94.2% of its energy). Nothing else leaves within 93 fs. No bond is left broken or new.", "the_trajectory_in_r²SCAN": {"fs": 93, "steps": 78, "the_projectile's_greatest_depth_Å": -0.87, "its_closest_approaches_Å": {"W": 1.02}, "what_came_clear": [{"what": "He", "through": "the top", "clear_after_fs": 23, "kinetic_energy_far_away_eV": 23.54, "degrees_from_the_normal": 53, "turned_by_degrees": 127, "cost_of_the_rest_of_its_way_when_taken_out_eV": -0.01}], "greatest_kinetic_energy_of_one_of_the_slab's_atoms_eV": {"W": {"in_the_trajectory": 1.51, "from_a_head-on_collision_of_two_free_atoms": 2.09}}, "where_the_energy_is_at_the_end_eV": {"the_motion_of_all_that_left": 23.54, "the_motion_of_all_that_stayed": 0.52, "potential_energy": 1.01, "taken_up_by_friction": 0.02, "lost_by_the_total's_error": -0.1}, "some_steps": {"columns": ["fs", "the projectile's depth, Å", "its kinetic energy, eV", "its nearest atom, Å", "the slab's kinetic energy, eV", "the potential energy, eV"], "rows": [[0.4, -3.47, 24.98, "W 3.50", 0.0, 0.02], [2.2, -2.82, 24.91, "W 2.85", 0.0, 0.1], [4.1, -2.17, 24.76, "W 2.21", 0.0, 0.25], [6.0, -1.52, 23.5, "W 1.58", 0.0, 1.48], [8.5, -0.88, 3.73, "W 1.02", 0.34, 21.18], [11.0, -1.12, 20.84, "W 1.55", 1.45, 2.78], [13.0, -1.49, 22.46, "W 1.93", 1.51, 1.16], [15.0, -1.87, 23.14, "W 2.01", 1.51, 0.48], [16.9, -2.26, 23.4, "W 2.28", 1.5, 0.22], [20.8, -3.03, 23.5, "W 3.17", 1.44, 0.17], [22.7, -3.42, 23.52, "W 3.71", 1.39, 0.19], [62.9, null, null, null, 0.45, 1.1]]}}, "the_hardest_collision": {"about": "The step with the greatest force on the projectile, before anything had left. Its potential energy counts from the slab at rest and the projectile far away, and is a single point in each method on r²SCAN's structures. ", "fs": 8.5, "depth_Å": -0.88, "nearest_atom": "W", "distance_Å": 1.02, "r²SCAN_force_eV_per_Å": 98.3, "the_projectile's_kinetic_energy_eV": 3.73, "potential_energy_eV": {"r²SCAN": 21.18, "r²SCAN+rVV10": 21.15, "PBEsol": 20.73, "RPBE": 21.59}, "the_methods'_spread": "0.86 eV, which is 3% of the impact's energy"}, "starting_structure": {"about": "36 atoms at and beneath the first contact, relaxed in r²SCAN. All places are in Cartesian Å, with x and y from the aim, and z from the host's top. The line of flight crosses x = y = 0 at z = 2.00.", "cell": [[0.0, 8.942, 0.0], [-8.942, -4.471, 0.0], [0.0, 0.0, 25.1]], "atoms": ["W 0.32 -0.27 0.00", "W -1.89 1.41 0.00", "W 2.59 1.41 0.00", "W -1.88 -3.06 0.00", "W 2.59 -3.06 0.00", "W -4.15 -0.27 0.00", "W 0.33 4.20 0.00", "W 4.79 -0.27 0.00", "W 0.34 1.73 -1.50", "W -1.89 -0.59 -1.50", "W 2.58 -0.59 -1.50", "W 0.34 -2.74 -1.50", "W -1.89 3.88 -1.50", "W -4.13 1.73 -1.50", "W 2.58 3.89 -1.50", "W -4.13 -2.74 -1.50", "W 0.34 -0.53 -3.10", "W -1.89 1.67 -3.10", "W 2.58 1.68 -3.10", "W -1.89 -2.80 -3.10", "W 2.58 -2.79 -3.10", "W 0.34 3.94 -3.10", "W -4.13 -0.53 -3.10", "W 4.81 -0.53 -3.10", "W 0.34 1.69 -4.66", "W -1.89 -0.54 -4.66", "W 2.58 -0.54 -4.66", "W 0.34 -2.78 -4.66", "W -1.89 3.93 -4.66", "W -4.13 1.69 -4.66", "W 2.58 3.93 -4.66", "W -4.13 -2.78 -4.66", "W 0.35 -0.54 -6.27", "W -1.89 1.69 -6.27", "W 2.58 1.69 -6.27", "W -1.89 -2.78 -6.27"]}, "run_times": ["r²SCAN relaxation in VASP, 3 runs (64 atoms): 2,251 to 3,655 s each on 32 vCPUs (AMD EPYC).", "single points of a free atom or molecule in VASP, in several spin states (r²SCAN) (1 atoms): 33 s on 16 vCPUs (AMD EPYC).", "a leg of a r²SCAN trajectory in VASP (65 atoms): 5,120 s on 32 vCPUs (AMD EPYC).", "single points in VASP (r²SCAN, r²SCAN+rVV10, PBEsol, RPBE), 2 runs (64 to 65 atoms): 1,292 to 1,468 s each on 32 vCPUs (AMD EPYC, Intel Xeon).", "single points of a free atom or molecule in VASP, in several spin states (r²SCAN, r²SCAN+rVV10, PBEsol, RPBE) (1 atoms): 79 s on 16 vCPUs (AMD EPYC).", "r²SCAN single point in VASP, with Bader's charges by critic2 (64 atoms): 726 s on 32 vCPUs (Intel Xeon)."]}